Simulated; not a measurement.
{"formula": "Ca6IrTe2", "space_group": "P-62m", "property": "Mössbauer parameters", "of": {"nucleus": "193Ir"}, "method": {"name": "r²SCAN+rVV10", "program": "dft", "known_error": "These runs use's own PAW data, which differ from the ground state's."}, "notes": ["Spin–orbit coupling is left out, which can move the gradients at and beside Ir and Te. In our tests it moved some heavy elements' by next to nothing, and Bi's in Bi₂Se₃ by over half."], "structure": {"cell": {"a": 8.255, "c": 4.473}, "sites": [["Ca", "3f", 0.3896, 0, 0], ["Ca", "3g", 0.7647, 0, 0.5], ["Ir", "1a", 0, 0, 0], ["Te", "2d", "1/3", "2/3", 0.5]], "relaxed_in": "r²SCAN+rVV10", "starting_structure": "a calculated one from the Alexandria database"}, "values": {"sites": {"Ir": {"isomer_shift_mm_per_s": 1.37, "quadrupole_splitting_mm_per_s": 2.84, "Vzz_1e21_V_per_m2": 18.4, "asymmetry": 0, "Vzz_axis": "along c"}}}, "ground_state": {"method": "r²SCAN+rVV10", "program": "dft", "energy_above_hull_meV_per_atom": 87, "magnetic_order": "none"}, "notes_on_the_results": {"notes": ["The parameters are for atoms at rest. Velocities are for the γ ray of 73 keV. The splitting has the sign of eQVzz, for the ground level's tabulated quadrupole moment Q of +751 mb (Stone, IAEA, INDC(NDS)-0833, 2021).", "By Löwdin's projections in the DFT code, Ir's d orbitals hold 8.23 electrons, and dxy + dx²−y² − (dxz + dyz)/2 − dz² is −0.07, with z along the axis of Vzz. These counts move charge from anions to cations, so they compare only between sites with like neighbours, and to about 0.03 electron. A positive imbalance makes Vzz more positive, but uneven p orbitals, which aren't counted, often outweigh it.", "The isomer shift is against Ir metal, from the density at the nucleus by a straight line that is fitted to the measured shifts of 7 sites. So few sites make the known error itself unsure, and five of them are complex ions, which we calculated in salts of our own choice."]}, "run_times": {"this_property": ["r²SCAN+rVV10 single point with electric field gradients (9 atoms, 1,800 k-points): 2.3 min on 4 vCPUs (Intel Xeon).", "r²SCAN+rVV10 single point with electric field gradients on a coarser k-mesh as a check (9 atoms, 896 k-points): 79 s on 4 vCPUs (Intel Xeon).", "r²SCAN+rVV10 single point (9 atoms, 396 k-points): 85 s on 4 vCPUs (Intel Xeon).", "Together these used 20 vCPU-minutes."]}}